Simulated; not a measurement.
{"kind": "the pinning of a ferroelectric domain wall by a point defect", "material": "HfO₂", "phase": "the polar orthorhombic phase (Pca2₁), with its long axis a, its polar and spacer layers of oxygen stacked along b, and its polar axis c. Its non-polar parent is taken as the cubic fluorite", "condition": "on its own relaxed lattice", "wall": "head-to-tail 90° wall on (011), a twin that exchanges b and c, by the operation (a,c,b)", "domains": "B is A under the operation (a,c,b) about a cation's site of the cubic fluorite. The tetragonal pattern is the oxygen columns' alternating shift along a.", "route": "As the wall moves, each oxygen stays within its own tetrahedron of cations.", "defect": "N in place of O, with a charge of −1", "site": "at (0.25, 0.75, 0.25) of the non-polar parent's cell. The oxygen's site has 3 cation neighbours in A and 4 in B", "method": "Plane-wave PAW DFT at 0 K, with no applied field and no zero-point energy, in our DFT code, whose builds are named with the runs below. The main method is r²SCAN+rVV10, on whose forces the structures were relaxed. The periodic cell has 264 sites and two walls, and is 39 Å long. Its vectors are held at the clean cell's, midway through a step. The defect repeats every 8.8 Å along the wall, one to 74 Å², and every energy is for that area. A uniform background balances its charge, with no correction. Its images make a charged sheet, whose field can attract a wall that is more polarisable than a domain. One wall was put at 4 places, 3.6 Å apart. At each, the defect began on its own site, wherever the switching had carried that, and its diffusion wasn't searched. Deep in a domain the defect lies 11.8 Å or more from either wall. Each time DFT relaxed it, the learned potential PET-MAD then relaxed 11 shaken copies, and DFT tried the lowest other forms that it found, and those from the wall's other places, if any. PET-MAD also relaxed up to 12 starts each time with one nearby oxygen moved by about 1 Å. DFT tried up to three low forms from those, and any like forms from the other places, short of a hop, which lowered none of the structures. Switching carries the defect along, and a wall that leaves it behind wasn't calculated. A wall's stated distance leaves out any slide or lean of under a fifth of a step. At its lowest place, the host's moves and any empty site count from a clean cell whose wall lies only about there, which can shift them by 0.1 Å or more. A climbing elastic band joins each place to the next. It began on the clean wall's path, and on another too where PET-MAD found a lower one from other orders of the moving rows. The values in r²SCAN, PBEsol, LDA and HSE06 are single points on the main method's structures, stretched to each one's own lattice, which tend to agree better than separate relaxations would. Our DFT code's energies are on a shifted 2×2×1 k-mesh, at a cutoff of 540 eV (510 in HSE06). Its search for lower electronic states was on for each of those points, which were closed shells, without spin.", "numerical_checks": "For 55 cases in AlN, GaN and ZnO, a cell of 1.5 or 2 times the area, with longer columns, changed 54 bindings by 0.012 eV on average (7% of their mean size, and 0.15 eV at most, though some under 0.04 eV rose by half or more), and one by 0.22 eV, or 46% (GaN's N vacancy with a charge of +3, which took another form in the wider cell). But the barrier through the defect, less the clean wall's, fell in 46 of the 47 that have one, on average by about 100% of its mean size, and in nine enough to change its sign. For three defects in PbTiO₃, at 2.25 times the area, those two changes were 27% and 87%. For six at HfO₂'s Pbca wall, at twice the area, they were 7% and 104%, and for a charged vacancy the second changed sign. At another of HfO₂'s (010) walls three bindings fell by 8 to 38%, most for a charged vacancy that had held the wall partway through a step. So barriers, and such bindings, hold only for the cell that is named. Other walls of fluorites, and the niobates, hadn't been compared so. In 16 cases VASP's bindings on the same structures differed by 4% on average. Three times as many shaken copies changed none of 15 defects in AlN, HfO₂ and PbTiO₃ by over 1 meV, but shakes can miss a lower form altogether. Only fluorites can have had such starts, and the method says if they did. ", "series": ["The head-to-tail 90° wall on (011), a twin that exchanges b and c, by the operation (a,c,b), moving so that each oxygen stays within its own tetrahedron of cations, in HfO₂, on its own relaxed lattice, with a defect at (0.25, 0.75, 0.25) of the non-polar parent's cell, in a supercell of 264 sites, changing the defect", "The head-to-tail 90° wall on (011), a twin that exchanges b and c, by the operation (a,c,b), moving so that each oxygen stays within its own tetrahedron of cations, with N in place of O, with a charge of −1, at (0.25, 0.75, 0.25) of the non-polar parent's cell, in a supercell of 264 sites, changing the crystal"], "lab_check": "No measured wall energy, barrier or binding energy was found for HfO₂ or ZrO₂, so these values are unchecked. Of the first twelve 180° walls calculated in Hf₀.₅Zr₀.₅O₂, the main method's lowest is the one that is locally Pbca, which is the one that has been imaged (PMC8814215). That is a weak test, since earlier calculations agree. A preprint's line scans find more La at two of HfO₂'s walls than in the domains (arXiv:2603.15041), and our mark, set beforehand, was that La paired with a vacancy binds by over 0.05 eV at more than half of the walls. It does so at four of the six that were calculated, one of them by only 0.07 eV, and the other two give no binding, since the vacancy hops. That too is weak, as it tests only a sign, and our rule for telling a hop was settled after those runs.", "doubts": ["Some of these results are doubtful; see the notes after them."], "frame": "The wall lies in the xy plane, with the domain A above it and B below, and a step moves it upwards, so that B grows. From the non-polar parent, A's cations are shifted against its anions towards +x, and B's towards −x, and at a 90° wall both towards +z as well. A row is a line of atoms along x.", "meanings": "The binding energy is how far the lowest of the wall's places lies below the defect deep in the domain that it prefers. It's about zero or negative for a defect that repels the wall. It's counted from the named site, and another may be far lower even in a domain. The highest climb is the largest rise from any place to a later one as the wall passes, where steps beyond those calculated are taken to have the clean barrier.", "binding_energy_eV": {"r²SCAN+rVV10": 0.066, "r²SCAN": 0.059, "PBEsol": 0.055, "LDA": 0.062, "HSE06": 0.061}, "energy_deep_in_B_less_that_deep_in_A_eV": {"r²SCAN+rVV10": -0.355, "r²SCAN": -0.358, "PBEsol": -0.368, "LDA": -0.373, "HSE06": -0.384}, "clean_wall's_barrier_eV": {"r²SCAN+rVV10": 0.069, "r²SCAN": 0.064, "PBEsol": 0.079, "LDA": 0.088, "HSE06": 0.06}, "highest_climb_to_pass_the_defect_upwards_and_downwards_eV": {"r²SCAN+rVV10": [0.147, 0.568], "r²SCAN": [0.125, 0.542], "PBEsol": [0.141, 0.564], "LDA": [0.164, 0.599], "HSE06": [0.121, 0.565]}, "agreement": "The methods agree on the sign of the defect's binding energy to the wall, and span 17% of the largest value. The methods agree on the sign of the highest climb to pass the defect, in the harder direction, less the clean wall's barrier, and span 6% of the largest value.", "as_the_wall_passes": {"states": ["defect deep in A", "wall 6.0 Å below the defect", "top of band 1", "wall 2.7 Å above the defect", "top of band 2", "wall 4.8 Å above the defect", "defect deep in B"], "energies_eV": {"r²SCAN+rVV10": [0.0, 0.04, 0.147, -0.372, -0.366, -0.422, -0.355], "r²SCAN": [0.0, 0.031, 0.125, -0.364, -0.37, -0.417, -0.358], "PBEsol": [0.0, 0.028, 0.141, -0.367, -0.363, -0.423, -0.368], "LDA": [0.0, 0.034, 0.164, -0.381, -0.362, -0.435, -0.373], "HSE06": [0.0, 0.034, 0.12, -0.394, -0.405, -0.445, -0.384]}}, "in_r²SCAN+rVV10": {"clean_wall_energy_mJ_per_m2": 348, "single_domain": {"lattice_Å": {"a": 5.231, "b": 5.018, "c": 5.043}, "change_of_polarisation_as_the_wall_passes_by_Berry_phases_µC_per_cm2": 76.6}, "deep_in_A": {"N in place of O": {"distances_to_the_nearest_counter_ions_Å": [2.0, 2.06, 2.06, 3.23], "Bader_charge": -1.7}, "furthest_move_of_a_host_atom": "Hf, by 0.08 Å"}, "deep_in_B": {"N in place of O": {"distances_to_the_nearest_counter_ions_Å": [2.06, 2.1, 2.15, 2.16], "Bader_charge": -1.74}, "furthest_move_of_a_host_atom": "O, by 0.07 Å"}, "at_the_lowest_of_the_wall's_places": {"N in place of O": {"distances_to_the_nearest_counter_ions_Å": [2.05, 2.1, 2.15, 2.15], "Bader_charge": -1.74}, "furthest_move_of_a_host_atom": "O, by 0.09 Å"}}, "from_the_last_filled_level_to_the_first_empty_one_on_the_k-mesh_deep_in_A_deep_in_B_and_at_the_lowest_place_eV": {"about": "The charged sheet bends the bands across this cell, which can narrow these by 1 eV or more, and in a squat cell its images can widen them. So they're neither the crystal's gap nor a lone defect's level.", "r²SCAN+rVV10": [3.73, 4.24, 4.36], "HSE06": [4.62, 5.22, 5.35], "with_the_walls_and_no_defect": {"r²SCAN+rVV10": 4.98, "HSE06": 6.11}}, "structure_in_r²SCAN+rVV10": {"about": "The atoms within 3.9 Å of the defect at the lowest of the wall's places, in Å from it.", "atoms": ["N 0.000 0.000 0.000", "Hf -0.175 1.331 1.543", "Hf -0.048 1.052 -1.819", "Hf -1.790 -1.185 -0.060", "Hf 1.532 -1.499 -0.210", "O -1.284 -0.681 -2.104", "O 1.834 -0.147 -1.811", "O -1.833 -0.184 1.820", "O -0.278 -2.645 -0.316", "O -0.229 2.670 -0.282", "O 2.275 -0.633 1.484", "O 1.781 2.005 1.082", "O -3.091 0.527 -0.277", "O 0.409 0.434 3.307", "O -1.961 2.432 1.494", "O 1.527 2.464 -2.075", "O -1.756 1.940 -2.559", "O -1.938 -2.795 1.521", "O 1.517 -2.756 -2.079", "O 0.023 -2.209 3.090", "O 1.744 -3.222 1.078"]}, "notes_on_the_results": {"doubts": ["The potential steps by 0.10 V at the wall, and the periodic cell distorts that, which can move this charged defect's energies by about 0.05 eV.", "At 2 of its places the flat wall was no minimum, and all or part of it moved with no barrier.", "The lowest place is at an end of the range, so a deeper one may lie beyond it."]}, "run_times": ["r²SCAN+rVV10 relaxation of the unit cell in our DFT code, with starts or steps proposed by the learned potential PET-MAD, and its Berry phases (12 atoms): 73 s on 8 vCPUs (AMD EPYC).", "r²SCAN+rVV10 relaxations and elastic bands of a clean wall in our DFT code, with starts or steps proposed by the learned potential PET-MAD (132 atoms): 3,622 s on 8 vCPUs (AMD EPYC).", "r²SCAN+rVV10 single points in our DFT code, with a search for lower electronic states (132 atoms): 1,053 s on 8 vCPUs (AMD EPYC).", "r²SCAN+rVV10 relaxations and elastic bands of the clean wall in the defect's cell, in our DFT code, with starts or steps proposed by the learned potential PET-MAD (264 atoms): 4,125 s on 32 vCPUs (AMD EPYC).", "r²SCAN+rVV10 relaxations of the defect with the wall at one place, in our DFT code, with starts or steps proposed by the learned potential PET-MAD, 6 runs (264 atoms): 448 to 1,036 s each on 16 vCPUs (AMD EPYC, AMD EPYC 9755, AMD EPYC 9R45, Intel Xeon).", "r²SCAN+rVV10 relaxations in our DFT code, where the defect's forms at the wall's places differed, from each other's (264 atoms): 3,460 s on 16 vCPUs (AMD EPYC).", "a search by the learned potential PET-MAD for forms of the defect with one anion moved far, and r²SCAN+rVV10 relaxations in our DFT code of any low ones, 6 runs: 114 to 255 s each on 16 vCPUs (AMD EPYC, Intel Xeon).", "r²SCAN+rVV10 elastic bands of one step of the wall, in our DFT code, with starts or steps proposed by the learned potential PET-MAD, 2 runs (264 atoms): 2,434 to 6,466 s each on 16 vCPUs (AMD EPYC, Intel Xeon).", "r²SCAN+rVV10 single points in our DFT code, with a search for lower electronic states, 2 runs (264 atoms): 2,126 to 4,105 s each on 16 vCPUs (AMD EPYC).", "r²SCAN relaxation of the unit cell in our DFT code, with starts or steps proposed by the learned potential PET-MAD, and its Berry phases (12 atoms): 61 s on 8 vCPUs (AMD EPYC).", "r²SCAN single points in our DFT code, with a search for lower electronic states, 2 runs (264 atoms): 1,973 to 3,913 s each on 16 vCPUs (AMD EPYC, Intel Xeon).", "PBEsol relaxation of the unit cell in our DFT code, with starts or steps proposed by the learned potential PET-MAD, and its Berry phases (12 atoms): 63 s on 8 vCPUs (AMD EPYC).", "PBEsol single points in our DFT code, with a search for lower electronic states, 2 runs (264 atoms): 509 to 1,381 s each on 16 vCPUs (AMD EPYC).", "LDA relaxation of the unit cell in our DFT code, with starts or steps proposed by the learned potential PET-MAD, and its Berry phases (12 atoms): 55 s on 8 vCPUs (AMD EPYC).", "LDA single points in our DFT code, with a search for lower electronic states, 2 runs (264 atoms): 508 to 952 s each on 16 vCPUs (AMD EPYC).", "HSE06 relaxation of the unit cell in our DFT code, with starts or steps proposed by the learned potential PET-MAD (12 atoms): 63 s on 8 vCPUs (AMD EPYC).", "HSE06 single points in our DFT code, with a search for lower electronic states, 2 runs (264 atoms): 263 to 352 s each on one H100."]}